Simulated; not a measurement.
{"formula": "RbKPuBr6", "space_group": "Cc", "property": "relaxed structure and formation energy", "method": {"name": "r²SCAN+U (U = 1 eV on Pu)", "program": "dft", "known_error": "On 18 oxides and halides of Np and Pu in our tests, each left out of the fit of its elements' energies, it missed measured formation enthalpies by 0.04 eV per atom on average, but, partly against estimated enthalpies, it put some halides 0.05 to 0.27 too low."}, "notes": ["A learned potential took the relaxation's first steps, and DFT finished it. No distortion of lower symmetry was looked for, except any that an order of spins or orbitals brings, so the crystal may be unstable against one.", "The values with spin–orbit coupling rest on a further run, with no atom moved and the spins started along c. All the others leave it out.", "The hull is built from a list of measured and predicted phases of these elements, in the same method. Most of those were relaxed by a learned potential and then loosely by DFT, which in a few left the potential's cell as it was.", "The energies of the metals with a U, and of O₂, F₂ and Cl₂, each have a shift that is fitted to measured formation enthalpies.", "The density takes Pu's mass number as 244.", "A label such as Br1 counts that element's sites, in the structure's order.", "The formation energy is relative to bcc Rb, bcc K, Pu's fitted energy and solid Br₂.", "Our list of phases has no other structure of this formula, so none was compared.", "The moments on plutonium are the spins alone, without the orbital moment, which opposes the spin and is usually as large or larger. The real moments on plutonium, and their order, may be quite different, or they may vanish.", "Plutonium has no stable isotope, so this crystal is radioactive.", "The formation energy isn't corrected for spin–orbit coupling.", "In our tests on NpO₂ and PuO₂, the gap in r²SCAN+U was 0.9 to 1.4 eV too narrow (against the measured gaps in McCleskey et al., J. Appl. Phys. 113, 013515, 2013).", "r²SCAN+U can choose the wrong magnetic order, or give one to a crystal that really has none."], "caution": "Some of these results are doubtful; see the notes after them.", "structure": {"cell": {"a": 7.71, "b": 13.637, "c": 12.43, "beta": 90.74}, "sites": [["Rb", "4a", 0, 0.0219, 0], ["K", "4a", 0.0118, 0.3214, 0.2575], ["Pu", "4a", 0.0052, 0.3541, 0.8763], ["Br", "4a", 0.0655, 0.1768, 0.7762], ["Br", "4a", 0.2163, 0.1014, 0.2501], ["Br", "4a", 0.2279, 0.4588, 0.7465], ["Br", "4a", 0.2712, 0.3044, 0.0168], ["Br", "4a", 0.2912, 0.2453, 0.5161], ["Br", "4a", 0.4524, 0.0313, 0.9779]], "relaxed_in": "r²SCAN+U (U = 1 eV on Pu)", "before_relaxation": {"source": "a calculated one from the Alexandria database", "space_group": "P-31c", "cell": {"a": 8.129, "c": 13.794}, "sites": [["Rb", "2b", 0, 0, 0], ["K", "2c", "1/3", "2/3", 0.25], ["Pu", "2d", "2/3", "1/3", 0.25], ["Br", "12i", 0.052, 0.3915, 0.6337]]}}, "values": {"formation_energy_eV_per_atom": -1.818, "energy_above_hull_meV_per_atom": 11, "band_gap_eV": 1.31, "gap_is_direct": false, "least_direct_gap_eV": 1.35, "density_g_per_cm3": 4.31, "volume_Å3_per_atom": 36.3, "magnetic_order": "ferromagnetic", "kind_of_order_is_decided_in_this_method": false, "net_moment_μB_per_formula_unit": 4.0, "band_gap_with_spin_orbit_eV": 1.21, "dimensions_of_bonding": 3, "is_polar": true, "nearest_neighbours_Å": {"Pu–Br": 2.76, "K–Br": 3.39, "Rb–Br": 3.46}, "neighbours": {"Rb": "12 Br at 3.46 to 4.40 Å [distorted RbBr₁₂ cuboctahedron]", "K": "8 Br at 3.39 to 4.11 Å [1 more Br at 4.27 Å]", "Pu": "6 Br (3 at 2.76 and 3 at 2.77 Å) [PuBr₆ octahedron, angles 85 to 95°]", "Br1": "1 Pu at 2.76 Å, 1 K at 3.45 Å and 1 Rb at 3.53 Å", "Br2 and Br3": "1 Pu at 2.77 Å, 1 K at 3.39 to 3.43 Å and 2 Rb at 3.67 to 3.92 Å", "Br4": "1 Pu at 2.76 Å, 1 Rb at 3.46 Å and 2 K at 3.63 and 4.11 Å", "Br5": "1 Pu at 2.77 Å, 2 K at 3.55 and 3.98 Å and 2 Rb at 3.57 and 4.28 Å", "Br6": "1 Pu at 2.76 Å, 1 K at 3.43 Å and 2 Rb at 3.50 and 4.23 Å"}, "lowest_mixture_of_other_formulas": [{"formula": "K2PuBr6", "space_group": "P2_1/c", "share_of_atoms": 0.5, "formation_energy_eV_per_atom": -1.82, "structure_is_from": "Alexandria"}, {"formula": "Rb2PuBr6", "space_group": "P4/mnc", "share_of_atoms": 0.5, "formation_energy_eV_per_atom": -1.839, "structure_is_by_analogy": true}], "energy_above_that_mixture_meV_per_atom": 11}, "notes_on_the_results": {"notes": ["Another state ties with parallel spins, which are shown by convention.", "The crystal's relaxation moved far from the starting structure.", "The crystal's relaxation began in space group P-31c with 18 atoms in the primitive cell, and didn't keep that symmetry.", "The magnetic order is undecided, since the lowest states are too close to rank with confidence. The spins lie 7.4 Å or more apart and hardly couple, so they would be paramagnetic at all but the lowest temperatures.", "Occupations of the f shells' natural orbitals, out of 1 for each spin, with U = 1 eV on Pu: Pu, majority 0.99 × 4, 0.24, 0.22, 0.09 and minority 0.12, 0.11, 0.09, 0.03 × 3, 0.00. These 5f orbitals are found without spin–orbit coupling, which would mix them, so the real states are combinations of them.", "The electrons with a U may settle in several states, and this is the lowest that a search found in this cell. The orbitals with a U have less symmetry than the starting structure, and the atoms were free to follow. An order of f orbitals can distort a crystal far more here than it really does.", "The band gap is indirect, from Γ to the zone-boundary point k = (0, 1, 0). Both edges of the gap belong to the majority spin. The least direct gap within one spin lies at the zone-boundary point k = (0.5, 0.5, 0). Here k is in the reciprocal axes of the conventional cell."]}, "run_times": {"relaxation_and_ground_state": ["The learned potential PET-OMat, first guess at the structure, which DFT may not use (18 atoms): 7 s on 4 vCPUs (Intel Xeon).", "r²SCAN+U single point, 7 runs (18 atoms, spin-polarised): from 52 s (12 k-points, light settings) to 93 s (18 k-points) on 4 vCPUs (Intel Xeon), summing to 8.9 min.", "r²SCAN+U single point, 17 runs (spin-polarised): from 18 s (36 atoms, 8 k-points, light settings) to 4.0 min (36 atoms, 32 k-points, light settings) on 16 vCPUs, summing to 19 min.", "r²SCAN+U search for the lowest filling of the orbitals, 3 runs (18 atoms, spin-polarised, light settings): from 29 s (4 k-points) to 6.6 min (2×2×2 k-mesh) on 4 vCPUs (Intel Xeon), summing to 11 min.", "r²SCAN+U relaxation, 6 runs (spin-polarised): from 72 s (18 atoms, 18 k-points, 2 steps) to 9.8 min (36 atoms, 54 k-points, 2 steps) on 16 vCPUs, summing to 25 min.", "r²SCAN+U relaxation, unconverged (18 atoms, 18 k-points, spin-polarised, 30 steps): 11 min on 16 vCPUs (AMD EPYC).", "r²SCAN+U single point with band energies, 3 runs (18 atoms, spin-polarised): from 47 s (12 k-points, bands at 12 k-points) to 4.2 min (108 k-points, bands at 62 k-points) on 16 vCPUs (Intel Xeon), summing to 7.7 min.", "r²SCAN+U+SOC single point with band energies (18 atoms, 12 k-points, bands at 12 k-points): 3.9 min on 16 vCPUs (Intel Xeon).", "Together these used 19 vCPU-hours."]}}